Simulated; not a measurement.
{"formula": "CaNi2O3(O2)", "space_group": "Pmmn", "property": "lattice thermal conductivity", "of": {"temperature_K": 300}, "method": {"name": "the phonons' Boltzmann equation with three-phonon, four-phonon and isotope scattering but none by spins, and wave-like tunnelling between branches, on forces from r²SCAN+U", "program": "The DFT code, phono3py 4.13 and FourPhonon 1.3, with our own scripts for the force constants", "known_error": "In our test of r²SCAN near 300 K on 44 crystals that are bonded in three dimensions, it lay typically 13% above single crystals' measured values and 50% above polycrystals', and one in ten was off by a factor of 2. None of those was a metal or a magnet, or held hydrogen."}, "notes": ["The crystal is taken as perfectly ordered, and any mixing of its elements on one kind of site, as in a solid solution, would usually lower the conductivity, and greatly if their masses differ widely.", "The conductivity is a mean over directions, for the perfect lattice as it is at 0 K, whether or not that survives to this temperature.", "The strongest bonds set the cubic forces' share, which says little of a loosely held atom.", "The carriers' medians are weighted by the heat that each mode carries, and that of the free path needn't be the product of the other two. These medians follow whichever modes still carry the heat, so more scattering can raise them.", "The carriers' speed along a direction is only its part that way, and the figures that name no direction are of the mean.", "Branches are counted from the lowest at each wavevector.", "The phonons' mesh has 385 wavevectors, and a listed mode's share of the heat is that of all its equivalent wavevectors together. The modes nearest Γ also stand for the longer waves that the mesh misses, so their shares, and those of the lowest frequencies, depend on the mesh.", "Tunnelling between branches is in the conductivity, and is left out of the shares of the heat and of the medians.", "An element's sites are numbered in the order in which the structure lists them.", "The heat capacity and the diffusivity too are the vibrations' alone.", "Wavevectors q are in the reciprocal axes of the conventional cell.", "The remaining notes are on the crystal's structure and ground state.", "In our tests on oxides, the gap in r²SCAN with a U missed measured ones by 0.5 eV on average, and was about as often too wide as too narrow.", "r²SCAN+U can choose the wrong magnetic order, or give one to a crystal that really has none.", "With a U, an order of the d orbitals can distort a crystal far more than it really does."], "caution": "Some of these results are doubtful; see the notes after them.", "structure": {"origin_choice": 2, "cell": {"a": 3.633, "b": 10.411, "c": 5.434}, "sites": [["Ca", "2a", 0.25, 0.25, 0.0583], ["Ni", "4e", 0.25, 0.6002, 0.5134], ["O", "2b", 0.25, 0.75, 0.6811], ["O", "4e", 0.25, 0.068, 0.3955], ["O", "4e", 0.25, 0.6792, 0.1881]], "relaxed_in": "r²SCAN+U (U = 2.4 eV on Ni)", "starting_structure": "a calculated one from the Alexandria database"}, "values": {"conductivity_W_per_m_K": 10, "conductivity_by_axis_W_per_m_K": {"a": 12, "b": 13, "c": 4.6}, "isotopically_pure_conductivity_W_per_m_K": 10, "conductivity_in_100_nm_grains_W_per_m_K": 5.9, "conductivity_by_axis_within_one_100_nm_grain_W_per_m_K": {"a": 8.1, "b": 6.7, "c": 2.9}, "frequency_below_which_heat_is_carried_in_100_nm_grains_cm-1": {"50%": 97, "90%": 263}, "percent_of_heat_by_the_lowest_three_branches_in_100_nm_grains": 42, "lattice_thermal_diffusivity_mm2_per_s": 4.1, "isochoric_heat_capacity_MJ_per_m3_K": 2.44, "heat_carriers": {"median_free_path_nm": 51, "median_speed_km_per_s": 3.6, "median_lifetime_ps": 11, "percent_of_heat_capacity_that_carries_half_the_heat": 0.71}, "heat_carriers_along_the_best_direction": {"median_speed_km_per_s": 3.3, "median_lifetime_ps": 24, "percent_of_heat_capacity_that_carries_half_the_heat": 0.21}, "heat_carriers_along_the_worst_direction": {"median_speed_km_per_s": 2.3, "median_lifetime_ps": 11, "percent_of_heat_capacity_that_carries_half_the_heat": 0.36}, "frequency_below_which_heat_is_carried_cm-1": {"50%": 75, "90%": 202}, "percent_of_heat_by_frequency_cm-1": {"0 to 50": 34, "50 to 100": 36, "100 to 150": 13, "150 to 200": 6, "200 to 250": 4, "250 to 300": 2, "over 300": 5}, "percent_of_heat_by_branch": {"1": 13, "2": 26, "3": 19, "4": 11, "5": 7, "6": 4, "7 to 48": 19}, "modes_that_carry_the_most_heat": [{"branch": 2, "at": "q = (0, 1/5, 0)", "equivalent_wavevectors": 2, "frequency_cm-1": 25, "speed_km_per_s": 3.9, "lifetime_ps": 310, "percent_of_heat": 7.0}, {"branch": 3, "at": "q = (0, 1/5, 0)", "equivalent_wavevectors": 2, "frequency_cm-1": 43, "speed_km_per_s": 6.3, "lifetime_ps": 96, "percent_of_heat": 5.7}, {"branch": 2, "at": "q = (0, 1/5, 1/7)", "equivalent_wavevectors": 4, "frequency_cm-1": 40, "speed_km_per_s": 3.9, "lifetime_ps": 60, "percent_of_heat": 3.3}, {"branch": 4, "at": "q = (1/11, 1/5, 0)", "equivalent_wavevectors": 4, "frequency_cm-1": 76, "speed_km_per_s": 7.0, "lifetime_ps": 20, "percent_of_heat": 3.2}, {"branch": 2, "at": "q = (1/11, 0, 0)", "equivalent_wavevectors": 2, "frequency_cm-1": 31, "speed_km_per_s": 3.7, "lifetime_ps": 110, "percent_of_heat": 3.2}, {"branch": 3, "at": "q = (1/11, 0, 0)", "equivalent_wavevectors": 2, "frequency_cm-1": 66, "speed_km_per_s": 7.6, "lifetime_ps": 20, "percent_of_heat": 2.5}, {"branch": 1, "at": "q = (0, 1/5, 1/7)", "equivalent_wavevectors": 4, "frequency_cm-1": 34, "speed_km_per_s": 3.3, "lifetime_ps": 60, "percent_of_heat": 2.3}, {"branch": 4, "at": "q = (1/11, 1/5, 1/7)", "equivalent_wavevectors": 8, "frequency_cm-1": 87, "speed_km_per_s": 5.8, "lifetime_ps": 11, "percent_of_heat": 2.2}], "heat_capacity_weighted_anharmonic_linewidth_percent_of_frequency": 1.9, "cubic_forces_at_classical_thermal_displacements_percent_of_harmonic": 17, "four_phonon_percent_of_heat_carrying_phonons_scattering": 10, "tunnelling_percent_of_conductivity": 3}, "ground_state": {"method": "r²SCAN+U", "program": "dft", "energy_above_hull_meV_per_atom": 124, "magnetic_order": "antiferromagnetic"}, "notes_on_the_results": {"notes": ["The force constants were fitted to the forces in 46 randomly displaced supercells, without the long-range forces of Born charges, which couldn't be calculated.", "The forces are those of the antiferromagnetic state that was calculated, at 0 K. Its spins or orbitals then have less symmetry than the crystal, so the fit averages the force constants over their domains, and misses the harmonic forces by 1.8%. Heat that the spins carry is left out, and so is their scattering of phonons. That scattering would lower the lattice's part, above all where the spins are disordered. In our test at 300 K, MnF₂, MnO and MnTe, and NiO and Fe₂O₃ with a U, came out at 0.7 to 1.4 times their measured conductivities, but Cr₂O₃ at 3.4 times.", "The conductivity would be 12% higher without four-phonon scattering, and unchanged in the relaxation-time approximation.", "Our own correction for the longest sound waves, which phono3py's mesh samples poorly, gives 14% of the conductivity.", "The grains' walls are taken to scatter every phonon. The conductivity in grains includes 0.32 W/(m K) of tunnelling, which was calculated again with the walls' scattering added to the modes' widths. The values by axis within one grain include tunnelling.", "Tunnelling isn't calculated again for the mean values without four-phonon scattering and with one isotope of each element, but is held at 0.32 W/(m K).", "By the fitted force constants, the lowest optical mode at Γ is 90 cm⁻¹, moving the atoms mostly along c, with 45% of its kinetic energy on Ni, 29% on Ca and 27% on O (14% on O3); and the lowest mode of the waves that double the cell, at q = (0, 1/2, 0), is 39 cm⁻¹, moving the atoms mostly along c, with 48% of its kinetic energy on Ni, 34% on O (14% on O2 and 13% on O3) and 17% on Ca. Under 40 cm⁻¹ the fit can be off by tens of cm⁻¹, and can hide a weak instability. A mode can be low because its atoms are heavy, so these shares needn't show which atom is held most loosely.", "A separate calculation of its harmonic spectrum, by frozen waves, found no imaginary mode at its own wavevectors.", "The remaining notes are on the crystal's structure and ground state.", "The crystal's relaxation began in space group Cmcm with 16 atoms in the primitive cell, and didn't keep that symmetry."]}, "run_times": {"this_property": ["Drawing of randomly displaced supercells: 2 s on 4 vCPUs (AMD EPYC).", "r²SCAN+U single point, 48 runs (spin-polarised): from 92 s (96 atoms, 12 k-points) to 8.6 min (160 atoms, 12 k-points) on 16 vCPUs (AMD EPYC), summing to 3.8 h.", "r²SCAN+U single point, 2 runs (160 atoms, 40 k-points, spin-polarised): 9.5 to 12 min each on 32 vCPUs (AMD EPYC).", "PBEsol+U single point, 2 runs (32 atoms, 32 k-points, spin-polarised): 37 to 38 s each on 4 vCPUs (AMD EPYC).", "PBEsol+U single point (32 atoms, 224 k-points, spin-polarised): 41 s on 16 vCPUs (AMD EPYC).", "PBEsol+U search for the lowest filling of the orbitals (32 atoms, 8 k-points, spin-polarised, light settings): 2.9 min on 4 vCPUs (AMD EPYC).", "PBEsol+U relaxation (32 atoms, 96 k-points, spin-polarised, 7 steps): 44 s on 16 vCPUs (AMD EPYC).", "PBEsol+U single point with band energies, 2 runs (32 atoms, 224 k-points, spin-polarised): 35 s (bands at 5 k-points) and 88 s (bands at 156 k-points) on 16 vCPUs (AMD EPYC).", "phono3py and FourPhonon, phonon Boltzmann transport with three-phonon scattering and randomly sampled four-phonon processes, after a fit of force constants to given forces (16 atoms, 385 three-phonon q-points): 4.2 min on 16 vCPUs (Intel Xeon).", "Together these used 74 vCPU-hours."]}}